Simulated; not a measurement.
{"material": "amorphous SiO₂/largely crystalline HfO₂ with an oxide layer of 50% Na and 50% Ti", "family": "dipole layers between amorphous silica and largely crystalline hafnia", "design": {"dopant": "Ti", "codopant": "Na", "share": 50}, "added_cations_1e14_per_cm2": {"Na": 3.63, "Ti": 3.63}, "method": "Learned potentials made this structure. NEP89 quenched the two films, and PET-MAD relaxed them, and then, with every mass set to 25 u, melted the middle of the stack at 5000 K, held it at 3200 K for 4.5 ps, cooled it to 1400 K in 9 ps and then to 100 K, and relaxed it. r²SCAN at 500 eV (PAW, Γ point, dipole correction) then relaxed it for up to 12 steps, towards 0.12 eV/Å. Atoms tagged 0 stayed where the potentials put them, and those tagged 2 moved as one body. The undoped stacks' and crystalline oxides' values were calculated beforehand in the DFT code, with the same PAW files. A threshold shift is the vacuum step of a blank, which is the same stack with a layer of HfO₂, less this stack's.", "check_against_measurements": "This method missed its check: for six elements, differences between mean shifts were 0.32 V off, where 0.25 was allowed and predicting no change gives 0.44. That supports a large change's direction, and not its size. The other quantities are unchecked. No measured shift was compared for Na. Measured with Ti alone, in other stacks: about +0.25 V for 1 nm of its oxide (Maeng et al., Applied Physics Letters 96, 082905, 2010).", "limits": "There is no silicon channel, gate metal or fixed charge, and the layer was put at the interface by hand. The potentials have no explicit long-range electrostatics. PET-MAD's energies favour large dipoles more than r²SCAN's do, so it probably exaggerates differences between layers. The slab's free faces can set its gap. The melt's height is fixed by an assumed volume for each oxide, which the added thickness mostly repeats.", "note": "This is one small glass. Its step scatters from glass to glass by 0.6 to 1.2 V, depending on the layer, so only the mean of many is a prediction. A state's shares are as the DFT code divides it among the atoms, and another division would give other shares.", "zero_of_the_shifts": "The blank only adds HfO₂ to HfO₂, which should shift nothing, yet its vacuum step lies 0.26 ± 0.05 V from that of the stack with no layer, for an unknown cause. So the zero of these shifts is unsure by about that much, and those from the blank were mostly more negative than the measured ones.", "threshold_shift_of_all_cells_V": {"mean": -0.97, "standard_error": 0.075, "cells": 127, "mean_from_the_stack_with_no_layer": -0.704}, "r2SCAN": {"vacuum_step_hafnia_less_silica_eV": -0.096, "slab_gap_eV": 3.23, "highest_filled_state_shares": {"Si": 0.0, "O": 0.96, "Hf": 0.04, "Ti": 0.0, "Na": 0.0}, "lowest_empty_state_shares": {"Si": 0.01, "O": 0.21, "Hf": 0.04, "Ti": 0.74, "Na": 0.0}, "threshold_shift_V": -1.821, "largest_force_left_eV_per_angstrom": 0.104, "dopants": {"Na": {"effective_coordination_number": 3.96, "oxygen_bond_angstrom": 2.392, "share_of_its_oxygens_on_Si": 0.38, "share_of_its_oxygens_on_Hf": 0.56}, "Ti": {"effective_coordination_number": 3.85, "oxygen_bond_angstrom": 1.824, "share_of_its_oxygens_on_Si": 0.38, "share_of_its_oxygens_on_Hf": 0.69}}, "Si_O_Si_bridges": 43, "oxygens_on_one_Si": 10, "O_O_bonds": 0}, "structure_from_the_learned_potentials": {"cell_angstrom": [10.5, 10.5, 28.0], "elements": "Si Si O O Si O Si O O O O O Si O O O Si O O O O Si O O Si O O O O O Si O O O O O O Si O O Si O O O Si O O O O O O Si O Si O O O Si O Si Si O Si Si Si Si Si O Si O Si O O O O Hf O Hf O O Hf O O Hf Hf Hf O Hf Hf O Hf O O O O O O O O Hf Hf O O O Hf Hf O Hf O O O O O Hf O O Hf Hf O O O Hf O O O O O Hf O O O Hf Hf O O O O Hf Hf Hf O O O O Ti Na O Na O Ti O O Ti Ti Na O O O O O O Na", "tags": "111011001010100101001111001110011000111011100111001000000111101000000110222122221111121121111222212122212212221121122211112111211122212211212121111111111111111111", "positions_angstrom": [[0.604, 7.17, 12.905], [10.156, 4.902, 11.095], [9.426, 7.715, 9.756], [8.092, 8.083, 7.512], [0.21, 2.893, 8.844], [9.728, 7.97, 12.413], [3.524, 4.917, 7.537], [3.116, 3.634, 6.593], [3.333, 9.33, 10.63], [4.098, 6.416, 5.045], [3.49, 3.65, 14.133], [0.769, 2.7, 5.616], [3.342, 8.18, 11.828], [2.774, 8.664, 6.015], [2.64, 6.227, 7.178], [7.672, 1.109, 9.364], [5.498, 5.743, 5.677], [0.254, 4.323, 9.66], [1.29, 6.825, 5.089], [4.812, 10.078, 5.609], [4.394, 7.698, 8.869], [4.488, 6.34, 9.783], [0.704, 5.963, 11.724], [5.695, 9.82, 9.756], [6.309, 0.128, 5.803], [5.06, 5.32, 7.184], [5.976, 4.543, 15.545], [3.695, 6.705, 11.167], [3.672, 5.034, 9.177], [6.863, 2.955, 7.247], [2.055, 2.389, 6.572], [5.28, 2.047, 9.174], [4.555, 8.523, 12.848], [10.346, 6.828, 7.43], [1.585, 2.335, 8.13], [8.13, 5.674, 8.524], [10.43, 9.897, 10.806], [6.955, 0.084, 10.413], [6.336, 1.234, 11.501], [6.619, 6.899, 5.621], [10.314, 0.927, 11.289], [10.367, 1.78, 9.927], [6.274, 6.01, 13.384], [3.594, 10.123, 8.044], [2.75, 7.057, 5.784], [6.873, 3.68, 10.25], [6.054, 6.095, 10.113], [7.875, 9.435, 11.06], [6.418, 1.572, 5.044], [9.166, 7.465, 5.189], [8.983, 1.255, 12.16], [3.431, 10.082, 6.438], [10.021, 4.987, 5.679], [7.791, 7.989, 5.904], [2.642, 0.963, 6.074], [6.151, 4.342, 5.07], [6.517, 0.387, 7.388], [6.925, 4.747, 14.193], [0.717, 6.703, 14.388], [4.26, 9.271, 9.269], [5.641, 2.654, 10.675], [9.66, 3.036, 7.599], [7.398, 5.197, 9.944], [9.029, 7.041, 8.351], [10.364, 6.546, 5.819], [6.956, 3.012, 5.613], [6.589, 1.735, 8.274], [8.534, 3.008, 5.217], [9.867, 3.431, 6.024], [0.981, 1.331, 12.377], [9.352, 8.713, 11.032], [7.341, 9.453, 5.351], [5.974, 7.423, 22.95], [8.366, 9.172, 20.943], [3.166, 0.422, 22.897], [2.955, 5.425, 18.8], [5.645, 2.173, 21.139], [9.783, 0.419, 21.428], [5.974, 0.423, 22.95], [3.117, 9.174, 20.94], [0.147, 7.382, 17.412], [0.634, 3.526, 14.679], [1.878, 0.781, 19.005], [3.519, 2.041, 18.663], [0.501, 2.181, 18.823], [7.118, 9.172, 22.527], [9.637, 7.145, 19.148], [5.873, 4.07, 17.695], [4.532, 7.423, 21.423], [7.775, 10.005, 14.069], [3.18, 9.437, 18.649], [8.897, 2.199, 14.561], [1.892, 8.138, 12.483], [5.645, 5.672, 21.138], [3.116, 2.174, 20.941], [0.724, 0.419, 22.953], [3.116, 5.676, 20.941], [4.249, 7.018, 15.251], [8.414, 3.924, 22.902], [9.523, 3.856, 15.955], [1.87, 5.67, 22.528], [5.974, 3.924, 22.952], [0.395, 9.171, 21.14], [2.029, 3.528, 18.66], [7.119, 5.672, 22.528], [1.869, 2.17, 22.528], [4.477, 2.754, 16.713], [7.119, 2.172, 22.528], [0.724, 3.921, 22.956], [3.165, 3.922, 22.896], [4.847, 9.141, 17.324], [1.51, 8.783, 17.833], [8.366, 2.174, 20.944], [5.204, 7.191, 17.124], [7.896, 3.464, 17.16], [3.166, 7.423, 22.899], [9.782, 7.42, 21.428], [4.533, 3.924, 21.424], [4.453, 0.394, 19.407], [9.645, 3.755, 19.317], [4.265, 5.4, 17.307], [8.464, 5.448, 18.789], [0.394, 5.671, 21.141], [9.633, 8.702, 16.23], [1.662, 6.092, 17.536], [6.742, 6.107, 17.894], [0.394, 2.171, 21.143], [7.412, 1.365, 13.503], [4.444, 3.868, 19.28], [4.01, 7.392, 19.019], [0.726, 7.42, 22.953], [1.871, 9.169, 22.527], [9.782, 3.92, 21.429], [9.592, 5.558, 17.066], [8.415, 7.423, 22.903], [8.415, 0.421, 22.901], [5.634, 1.215, 14.804], [7.974, 2.216, 18.877], [4.534, 0.424, 21.425], [5.398, 0.591, 16.755], [5.644, 9.173, 21.137], [7.063, 3.986, 19.4], [8.366, 5.675, 20.943], [10.352, 2.264, 17.0], [4.878, 3.068, 14.863], [0.79, 0.045, 16.584], [9.486, 0.86, 19.254], [3.157, 1.13, 11.751], [6.613, 7.885, 15.561], [10.394, 2.535, 13.432], [3.379, 0.562, 17.119], [4.359, 3.036, 11.449], [7.993, 9.194, 15.669], [5.466, 7.476, 14.105], [2.945, 4.592, 12.094], [7.328, 10.358, 16.815], [10.092, 3.685, 12.121], [8.618, 5.438, 10.992], [6.494, 3.31, 13.49], [6.126, 1.844, 18.196], [8.454, 4.878, 14.546], [2.317, 5.39, 15.343]]}, "structure_after_r2SCAN": {"cell_angstrom": [10.5, 10.5, 28.0], "elements": "Si Si O O Si O Si O O O O O Si O O O Si O O O O Si O O Si O O O O O Si O O O O O O Si O O Si O O O Si O O O O O O Si O Si O O O Si O Si Si O Si Si Si Si Si O Si O Si O O O O Hf O Hf O O Hf O O Hf Hf Hf O Hf Hf O Hf O O O O O O O O Hf Hf O O O Hf Hf O Hf O O O O O Hf O O Hf Hf O O O Hf O O O O O Hf O O O Hf Hf O O O O Hf Hf Hf O O O O Ti Na O Na O Ti O O Ti Ti Na O O O O O O Na", "tags": "111011001010100101001111001110011000111011100111001000000111101000000110222122221111121121111222212122212212221121122211112111211122212211212121111111111111111111", "positions_angstrom": [[0.544, 7.163, 12.9], [10.122, 4.89, 11.088], [9.426, 7.71, 9.752], [8.092, 8.083, 7.512], [0.208, 2.888, 8.847], [9.679, 7.968, 12.402], [3.524, 4.917, 7.537], [3.116, 3.634, 6.593], [3.256, 9.329, 10.6], [4.098, 6.416, 5.045], [3.349, 3.589, 13.987], [0.769, 2.7, 5.616], [3.279, 8.2, 11.806], [2.774, 8.664, 6.015], [2.64, 6.227, 7.178], [7.66, 1.106, 9.365], [5.498, 5.743, 5.677], [0.241, 4.322, 9.656], [1.29, 6.825, 5.089], [4.812, 10.078, 5.609], [4.376, 7.704, 8.862], [4.47, 6.358, 9.783], [0.658, 5.962, 11.717], [5.656, 9.824, 9.756], [6.309, 0.128, 5.803], [5.06, 5.32, 7.184], [5.837, 4.586, 15.409], [3.675, 6.724, 11.167], [3.661, 5.046, 9.175], [6.863, 2.955, 7.247], [2.055, 2.389, 6.572], [5.259, 2.049, 9.133], [4.481, 8.617, 12.81], [10.346, 6.828, 7.43], [1.585, 2.335, 8.13], [8.13, 5.674, 8.524], [10.398, 9.894, 10.798], [6.924, 0.079, 10.401], [6.279, 1.235, 11.464], [6.619, 6.899, 5.621], [10.278, 0.924, 11.283], [10.363, 1.771, 9.919], [6.186, 6.048, 13.268], [3.594, 10.123, 8.044], [2.75, 7.057, 5.784], [6.829, 3.681, 10.225], [6.036, 6.104, 10.094], [7.837, 9.413, 11.024], [6.418, 1.572, 5.044], [9.166, 7.465, 5.189], [8.918, 1.24, 12.11], [3.431, 10.082, 6.438], [10.021, 4.987, 5.679], [7.791, 7.989, 5.904], [2.642, 0.963, 6.074], [6.151, 4.342, 5.07], [6.517, 0.387, 7.388], [6.813, 4.774, 14.078], [0.626, 6.694, 14.384], [4.224, 9.273, 9.276], [5.589, 2.654, 10.637], [9.66, 3.036, 7.599], [7.373, 5.195, 9.931], [9.029, 7.041, 8.351], [10.364, 6.546, 5.819], [6.956, 3.012, 5.613], [6.589, 1.735, 8.274], [8.534, 3.008, 5.217], [9.867, 3.431, 6.024], [0.928, 1.311, 12.397], [9.322, 8.714, 11.022], [7.341, 9.453, 5.351], [5.794, 7.464, 22.843], [8.187, 9.212, 20.836], [2.987, 0.463, 22.791], [2.802, 5.452, 18.7], [5.465, 2.213, 21.032], [9.604, 0.459, 21.321], [5.794, 0.464, 22.844], [2.937, 9.214, 20.834], [-0.001, 7.414, 17.315], [0.539, 3.548, 14.665], [1.716, 0.809, 18.874], [3.368, 2.076, 18.546], [0.346, 2.219, 18.744], [6.938, 9.212, 22.421], [9.483, 7.2, 19.047], [5.716, 4.116, 17.576], [4.352, 7.463, 21.317], [7.621, 10.0, 13.955], [3.024, 9.469, 18.553], [8.799, 2.213, 14.509], [1.84, 8.124, 12.483], [5.465, 5.712, 21.031], [2.936, 2.214, 20.834], [0.545, 0.46, 22.847], [2.936, 5.716, 20.834], [4.156, 7.033, 15.125], [8.235, 3.964, 22.795], [9.371, 3.904, 15.901], [1.69, 5.71, 22.422], [5.794, 3.964, 22.845], [0.215, 9.212, 21.034], [1.878, 3.559, 18.546], [6.939, 5.712, 22.422], [1.69, 2.211, 22.422], [4.346, 2.794, 16.57], [6.939, 2.212, 22.422], [0.544, 3.961, 22.85], [2.985, 3.963, 22.79], [4.695, 9.178, 17.218], [1.375, 8.809, 17.716], [8.186, 2.214, 20.837], [5.045, 7.223, 17.032], [7.727, 3.489, 17.037], [2.986, 7.463, 22.793], [9.602, 7.461, 21.322], [4.353, 3.964, 21.317], [4.282, 0.43, 19.303], [9.476, 3.805, 19.207], [4.094, 5.434, 17.18], [8.297, 5.505, 18.704], [0.214, 5.711, 21.035], [9.507, 8.744, 16.11], [1.496, 6.115, 17.46], [6.577, 6.141, 17.781], [0.214, 2.211, 21.037], [7.329, 1.385, 13.445], [4.29, 3.908, 19.161], [3.849, 7.422, 18.909], [0.546, 7.461, 22.846], [1.691, 9.21, 22.421], [9.602, 3.96, 21.322], [9.414, 5.614, 16.976], [8.235, 7.463, 22.796], [8.236, 0.462, 22.794], [5.513, 1.242, 14.685], [7.805, 2.253, 18.773], [4.354, 0.464, 21.319], [5.257, 0.614, 16.646], [5.464, 9.214, 21.031], [6.903, 4.026, 19.279], [8.186, 5.715, 20.837], [10.188, 2.303, 16.927], [4.761, 3.083, 14.743], [0.641, 0.087, 16.512], [9.32, 0.903, 19.152], [3.192, 1.142, 12.079], [6.5, 7.9, 15.502], [10.336, 2.532, 13.439], [3.242, 0.614, 17.005], [4.294, 3.028, 11.391], [7.864, 9.223, 15.572], [5.402, 7.518, 14.024], [2.854, 4.587, 11.978], [7.192, 10.404, 16.693], [10.061, 3.657, 12.087], [8.585, 5.424, 10.986], [6.408, 3.331, 13.378], [5.953, 1.868, 18.092], [8.341, 4.891, 14.443], [2.235, 5.359, 15.292]]}, "run_times": ["melt and quench of 2 cells with the learned potential PET-MAD, 64 runs (162 atoms): 1,758 to 5,861 s each on 4 vCPUs (AMD EPYC, Intel Xeon).", "r²SCAN relaxation, 127 runs (162 atoms): 90 to 885 s each on 16 vCPUs (AMD EPYC, Intel Xeon).", "HSE06 single point, 4 runs (162 atoms): 445 to 780 s each on 16 vCPUs (AMD EPYC, Intel Xeon)."]}